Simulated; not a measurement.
{"formula": "La2ScRh4Sn3", "space_group": "P-4m2", "property": "Mössbauer parameters", "of": {"nucleus": "119Sn"}, "method": {"name": "r²SCAN", "program": "dft", "known_error": "In our tests its isomer shifts missed 27 measured ones by 0.12 mm/s on average, and its splittings were typically a quarter off, and too large for tin(II)."}, "notes": ["The parameters are for atoms at rest. Velocities are for the γ ray of 23.87 keV. The splitting has the sign of eQVzz, for the excited level's tabulated quadrupole moment Q of −132 mb (Stone, IAEA, INDC(NDS)-0833, 2021). A site's number counts its element's sites in the structure's order.", "The isomer shift is against CaSnO₃ or SnO₂, from the density at the nucleus by a straight line that is fitted to the measured shifts of 27 sites. How well it ranks similar crystals hasn't been tested.", "Spin–orbit coupling is left out, which can move the gradients at and beside Sn. In our tests it moved some heavy elements' by next to nothing, and Bi's in Bi₂Se₃ by over half."], "values": {"sites": {"Sn1": {"isomer_shift_mm_per_s": 1.56, "quadrupole_splitting_mm_per_s": -0.11, "Vzz_1e21_V_per_m2": 1.36, "asymmetry": 0, "Vzz_axis": "along c"}, "Sn2": {"isomer_shift_mm_per_s": 1.68, "quadrupole_splitting_mm_per_s": 0.5, "Vzz_1e21_V_per_m2": -5.99, "asymmetry": 0.26, "Vzz_axis": "along c (towards a neighbouring Rh)"}}, "mean_isomer_shift_mm_per_s": 1.64}, "structure": {"cell": {"a": 4.396, "c": 11.256}, "sites": [["La", "2g", 0, 0.5, 0.2583], ["Sc", "1a", 0, 0, 0], ["Rh", "1c", 0.5, 0.5, 0.5], ["Rh", "1d", 0, 0, 0.5], ["Rh", "2g", 0, 0.5, 0.8607], ["Sn", "1b", 0.5, 0.5, 0], ["Sn", "2g", 0, 0.5, 0.6265]], "relaxed_in": "r²SCAN", "starting_structure": "a calculated one from the Alexandria database"}, "ground_state": {"method": "r²SCAN", "program": "dft", "energy_above_hull_meV_per_atom": 78, "magnetic_order": "none"}, "notes_on_the_results": {"notes": ["At Sn1, a coarser mesh of k-points changes the quadrupole splitting by 0.01 mm/s.", "By Löwdin's projections, Sn1's valence shell holds 1.36 s and 3.04 p electrons, of which the p orbital along the axis of Vzz holds 1.00 electrons, and the two across it 1.02 each on average; Sn2's valence shell holds 1.34 s and 2.83 p electrons, of which the p orbital along the axis of Vzz holds 0.98 electrons, and the two across it 0.93 each on average. These counts move charge from anions to cations, so they compare only between sites with like neighbours, and to about 0.03 electron. In our tests an imbalance of under 0.2 electron followed the gradient poorly. In a few test crystals an s electron was worth about +3.6 mm/s of shift, and a p electron −0.4."]}, "run_times": {"this_property": ["r²SCAN single point with electric field gradients (10 atoms, 1,690 k-points): 27 s on 16 vCPUs (AMD EPYC).", "r²SCAN single point with electric field gradients (10 atoms, 800 k-points): 82 s on 4 vCPUs (Intel Xeon).", "r²SCAN single point (10 atoms, 384 k-points): 38 s on 4 vCPUs (AMD EPYC).", "Together these used 15 vCPU-minutes."]}}